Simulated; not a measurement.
{"series": "abstraction by a radical, as the reaction changes (crystal: Si; face: (111); cover of the other sites: H; at a surface Si atom)", "what_changes": "the reaction", "about": "These values are gathered from the members' own records, and the series may have further members that aren't given here. A pair of members is compared in the methods that have both. The methods disagree on it if two put it in opposite orders, each by more than any stated margin, and it's otherwise too close to tell if one is within that margin. Signs are counted likewise. A percentage is null where the mean size is within the margin. Agreement between methods doesn't show that they're right.", "quantities": [{"quantity": "the largest rise on the whole way from the reactants to the products, any desorption included, in eV", "methods_and_checks": ["Plane-wave PAW DFT on slabs in VASP 6.6.1, with no zero-point terms. A learned potential proposed the structures, r²SCAN+rVV10 converged them, and any other method is a single point on those. This sort of step missed our check against measurements. Against 3 measured activation energies for an H atom to take hydrogen from silicon or diamond, with zero-point terms added and the lowest of our mechanisms for each, r²SCAN+rVV10 was off by 0.15 eV on average (131% of their mean size), and too low in each. Most of that error is diamond's, as silicon has almost no barrier. These checks, and any counts of repeated searches, are from calculations in our DFT code, another code. On our DFT code's structures for 81 cases, VASP's barriers and energies differed from that code's by a mean 0.016 eV in r²SCAN+rVV10 (1.4% of their mean size), by 0.009 eV or less in HSE06-D3(BJ) and RPBE (under 1%), and by 0.031 eV in rev-vdW-DF2 (3%). In the 38 quickest of 64 cases that were repeated whole, r²SCAN+rVV10's values differed by a median 0.013 eV (1%). But three of those searches ended with another path or site, and had values up to fourfold, or 1.5 eV, apart. RPBE has no dispersion term, so can put a state that dispersion binds, as it does a large adsorbed molecule, far too high. The methods' agreement is therefore also counted without it. A value “on a cluster” is a hybrid's on the slab, corrected to the named method on a cluster that is cut from it, and so isn't independent of that hybrid's."], "members": [{"member": "Cl(g) + H* → HCl(g)", "note": "Its own record lists a doubt.", "r²SCAN+rVV10": 0.75, "CCSD(T) on a cluster": 0.96, "HSE06-D3(BJ)": 0.9, "rev-vdW-DF2": 0.61, "RPBE": 0.59, "ωB97M-V on a cluster": 1.02}, {"member": "SiH₃(g) + H* → SiH₄(g)", "note": "No saddle was found.", "r²SCAN+rVV10": 0.14, "CCSD(T) on a cluster": 0.18, "HSE06-D3(BJ)": 0.23, "rev-vdW-DF2": 0.17, "RPBE": 0.07, "ωB97M-V on a cluster": 0.19}], "agreement": {"margin": 0.03, "all methods but CCSD(T) on a cluster and RPBE and ωB97M-V on a cluster": {"on_each_member's_sign": {"agree": 2, "disagree": 0}, "on_each_pair's_order": {"agree": 1, "disagree": 0}}, "all methods": {"on_each_member's_sign": {"agree": 2, "disagree": 0}, "on_each_pair's_order": {"agree": 1, "disagree": 0}}, "HSE06-D3(BJ) against r²SCAN+rVV10": {"on_each_member's_sign": {"agree": 2, "disagree": 0}, "on_each_pair's_order": {"agree": 1, "disagree": 0}, "mean_difference": 0.12, "mean_absolute_difference_as_percent_of_the_mean_size": 27.0, "mean_absolute_difference_in_changes_between_members_as_percent_of_their_mean_size": 9.8}, "rev-vdW-DF2 against r²SCAN+rVV10": {"on_each_member's_sign": {"agree": 2, "disagree": 0}, "on_each_pair's_order": {"agree": 1, "disagree": 0}, "mean_difference": -0.055, "mean_absolute_difference_as_percent_of_the_mean_size": 19.1, "mean_absolute_difference_in_changes_between_members_as_percent_of_their_mean_size": 27.9}, "CCSD(T) on a cluster against r²SCAN+rVV10": {"on_each_member's_sign": {"agree": 2, "disagree": 0}, "on_each_pair's_order": {"agree": 1, "disagree": 0}, "mean_difference": 0.125, "mean_absolute_difference_as_percent_of_the_mean_size": 28.1, "mean_absolute_difference_in_changes_between_members_as_percent_of_their_mean_size": 27.9}, "RPBE against r²SCAN+rVV10": {"on_each_member's_sign": {"agree": 2, "disagree": 0}, "on_each_pair's_order": {"agree": 1, "disagree": 0}, "mean_difference": -0.115, "mean_absolute_difference_as_percent_of_the_mean_size": 25.8, "mean_absolute_difference_in_changes_between_members_as_percent_of_their_mean_size": 14.8}, "ωB97M-V on a cluster against r²SCAN+rVV10": {"on_each_member's_sign": {"agree": 2, "disagree": 0}, "on_each_pair's_order": {"agree": 1, "disagree": 0}, "mean_difference": 0.16, "mean_absolute_difference_as_percent_of_the_mean_size": 36.0, "mean_absolute_difference_in_changes_between_members_as_percent_of_their_mean_size": 36.1}}}, {"quantity": "the adsorption energy, in eV", "methods_and_checks": ["Plane-wave PAW DFT on slabs in VASP 6.6.1, with no zero-point terms. A learned potential proposed the structures, r²SCAN+rVV10 converged them, and any other method is a single point on those. This sort of step missed our check against measurements. Against 3 measured activation energies for an H atom to take hydrogen from silicon or diamond, with zero-point terms added and the lowest of our mechanisms for each, r²SCAN+rVV10 was off by 0.15 eV on average (131% of their mean size), and too low in each. Most of that error is diamond's, as silicon has almost no barrier. These checks, and any counts of repeated searches, are from calculations in our DFT code, another code. On our DFT code's structures for 81 cases, VASP's barriers and energies differed from that code's by a mean 0.016 eV in r²SCAN+rVV10 (1.4% of their mean size), by 0.009 eV or less in HSE06-D3(BJ) and RPBE (under 1%), and by 0.031 eV in rev-vdW-DF2 (3%). In the 38 quickest of 64 cases that were repeated whole, r²SCAN+rVV10's values differed by a median 0.013 eV (1%). But three of those searches ended with another path or site, and had values up to fourfold, or 1.5 eV, apart. RPBE has no dispersion term, so can put a state that dispersion binds, as it does a large adsorbed molecule, far too high. The methods' agreement is therefore also counted without it. A value “on a cluster” is a hybrid's on the slab, corrected to the named method on a cluster that is cut from it, and so isn't independent of that hybrid's."], "members": [{"member": "Cl(g) + H* → HCl(g)", "note": "Its own record lists a doubt. In its adsorbed state the surface is already a radical, so the gas has begun to react.", "r²SCAN+rVV10": -1.57, "CCSD(T) on a cluster": -1.33, "HSE06-D3(BJ)": -1.58, "rev-vdW-DF2": -1.64, "RPBE": -1.19, "ωB97M-V on a cluster": -1.51}, {"member": "SiH₃(g) + H* → SiH₄(g)", "r²SCAN+rVV10": -0.14, "CCSD(T) on a cluster": -0.16, "HSE06-D3(BJ)": -0.25, "rev-vdW-DF2": -0.19, "RPBE": 0.07, "ωB97M-V on a cluster": -0.18}], "agreement": {"margin": 0.03, "all methods but CCSD(T) on a cluster and RPBE and ωB97M-V on a cluster": {"on_each_member's_sign": {"agree": 2, "disagree": 0}, "on_each_pair's_order": {"agree": 1, "disagree": 0}}, "all methods": {"on_each_member's_sign": {"agree": 1, "disagree": 1}, "on_each_pair's_order": {"agree": 1, "disagree": 0}}, "HSE06-D3(BJ) against r²SCAN+rVV10": {"on_each_member's_sign": {"agree": 2, "disagree": 0}, "on_each_pair's_order": {"agree": 1, "disagree": 0}, "mean_difference": -0.06, "mean_absolute_difference_as_percent_of_the_mean_size": 7.0, "mean_absolute_difference_in_changes_between_members_as_percent_of_their_mean_size": 7.0}, "rev-vdW-DF2 against r²SCAN+rVV10": {"on_each_member's_sign": {"agree": 2, "disagree": 0}, "on_each_pair's_order": {"agree": 1, "disagree": 0}, "mean_difference": -0.06, "mean_absolute_difference_as_percent_of_the_mean_size": 7.0, "mean_absolute_difference_in_changes_between_members_as_percent_of_their_mean_size": 1.4}, "CCSD(T) on a cluster against r²SCAN+rVV10": {"on_each_member's_sign": {"agree": 2, "disagree": 0}, "on_each_pair's_order": {"agree": 1, "disagree": 0}, "mean_difference": 0.11, "mean_absolute_difference_as_percent_of_the_mean_size": 15.2, "mean_absolute_difference_in_changes_between_members_as_percent_of_their_mean_size": 18.2}, "RPBE against r²SCAN+rVV10": {"on_each_member's_sign": {"agree": 1, "disagree": 1}, "on_each_pair's_order": {"agree": 1, "disagree": 0}, "mean_difference": 0.295, "mean_absolute_difference_as_percent_of_the_mean_size": 34.5, "mean_absolute_difference_in_changes_between_members_as_percent_of_their_mean_size": 11.9}, "ωB97M-V on a cluster against r²SCAN+rVV10": {"on_each_member's_sign": {"agree": 2, "disagree": 0}, "on_each_pair's_order": {"agree": 1, "disagree": 0}, "mean_difference": 0.01, "mean_absolute_difference_as_percent_of_the_mean_size": 5.8, "mean_absolute_difference_in_changes_between_members_as_percent_of_their_mean_size": 7.0}}}, {"quantity": "the reaction energy, in eV", "methods_and_checks": ["Plane-wave PAW DFT on slabs in VASP 6.6.1, with no zero-point terms. A learned potential proposed the structures, r²SCAN+rVV10 converged them, and any other method is a single point on those. This sort of step missed our check against measurements. Against 3 measured activation energies for an H atom to take hydrogen from silicon or diamond, with zero-point terms added and the lowest of our mechanisms for each, r²SCAN+rVV10 was off by 0.15 eV on average (131% of their mean size), and too low in each. Most of that error is diamond's, as silicon has almost no barrier. These checks, and any counts of repeated searches, are from calculations in our DFT code, another code. On our DFT code's structures for 81 cases, VASP's barriers and energies differed from that code's by a mean 0.016 eV in r²SCAN+rVV10 (1.4% of their mean size), by 0.009 eV or less in HSE06-D3(BJ) and RPBE (under 1%), and by 0.031 eV in rev-vdW-DF2 (3%). In the 38 quickest of 64 cases that were repeated whole, r²SCAN+rVV10's values differed by a median 0.013 eV (1%). But three of those searches ended with another path or site, and had values up to fourfold, or 1.5 eV, apart. RPBE has no dispersion term, so can put a state that dispersion binds, as it does a large adsorbed molecule, far too high. The methods' agreement is therefore also counted without it. A value “on a cluster” is a hybrid's on the slab, corrected to the named method on a cluster that is cut from it, and so isn't independent of that hybrid's."], "members": [{"member": "Cl(g) + H* → HCl(g)", "note": "Its own record lists a doubt.", "r²SCAN+rVV10": -1.09, "CCSD(T) on a cluster": -0.96, "HSE06-D3(BJ)": -1.13, "rev-vdW-DF2": -1.13, "RPBE": -1.15, "ωB97M-V on a cluster": -1.0}, {"member": "SiH₃(g) + H* → SiH₄(g)", "r²SCAN+rVV10": -0.5, "CCSD(T) on a cluster": -0.56, "HSE06-D3(BJ)": -0.56, "rev-vdW-DF2": -0.53, "RPBE": -0.53, "ωB97M-V on a cluster": -0.58}], "agreement": {"margin": 0.03, "all methods but CCSD(T) on a cluster and RPBE and ωB97M-V on a cluster": {"on_each_member's_sign": {"agree": 2, "disagree": 0}, "on_each_pair's_order": {"agree": 1, "disagree": 0}}, "all methods": {"on_each_member's_sign": {"agree": 2, "disagree": 0}, "on_each_pair's_order": {"agree": 1, "disagree": 0}}, "HSE06-D3(BJ) against r²SCAN+rVV10": {"on_each_member's_sign": {"agree": 2, "disagree": 0}, "on_each_pair's_order": {"agree": 1, "disagree": 0}, "mean_difference": -0.05, "mean_absolute_difference_as_percent_of_the_mean_size": 6.3, "mean_absolute_difference_in_changes_between_members_as_percent_of_their_mean_size": 3.4}, "rev-vdW-DF2 against r²SCAN+rVV10": {"on_each_member's_sign": {"agree": 2, "disagree": 0}, "on_each_pair's_order": {"agree": 1, "disagree": 0}, "mean_difference": -0.035, "mean_absolute_difference_as_percent_of_the_mean_size": 4.4, "mean_absolute_difference_in_changes_between_members_as_percent_of_their_mean_size": 1.7}, "CCSD(T) on a cluster against r²SCAN+rVV10": {"on_each_member's_sign": {"agree": 2, "disagree": 0}, "on_each_pair's_order": {"agree": 1, "disagree": 0}, "mean_difference": 0.035, "mean_absolute_difference_as_percent_of_the_mean_size": 11.9, "mean_absolute_difference_in_changes_between_members_as_percent_of_their_mean_size": 32.2}, "RPBE against r²SCAN+rVV10": {"on_each_member's_sign": {"agree": 2, "disagree": 0}, "on_each_pair's_order": {"agree": 1, "disagree": 0}, "mean_difference": -0.045, "mean_absolute_difference_as_percent_of_the_mean_size": 5.7, "mean_absolute_difference_in_changes_between_members_as_percent_of_their_mean_size": 5.1}, "ωB97M-V on a cluster against r²SCAN+rVV10": {"on_each_member's_sign": {"agree": 2, "disagree": 0}, "on_each_pair's_order": {"agree": 1, "disagree": 0}, "mean_difference": 0.005, "mean_absolute_difference_as_percent_of_the_mean_size": 10.7, "mean_absolute_difference_in_changes_between_members_as_percent_of_their_mean_size": 28.8}}}]}